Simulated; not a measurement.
{"formula": "Zr2Co2Al", "space_group": "Immm", "property": "magnetic ground state among collinear orders", "method": {"name": "r²SCAN", "program": "dft", "known_error": "On metals of V to Ni other than oxides and halides in our tests, it told rightly whether a magnet has a net moment or is an antiferromagnet in 82 of 96, made strong magnets' net moments 14% too large on average, and gave moments to 13 of 22 that have no magnetic order. Its competing phases and elements may have used any of our builds. Put on one zero, their energies agreed within 0.13 meV per atom in nine of ten, but about one magnetic run in fifty ended in another state."}, "notes": ["The moments are spins alone, and a site's is that within a sphere whose radius is about 0.4 of its atom's shortest bond.", "r²SCAN puts the magnetic metals Cr, Fe and Co too low in energy beside many of their compounds, so one that has been made can seem unstable, most of all where that element is among its competing phases.", "Plain r²SCAN's moments in the antiferromagnetic metals that we tested were about right where the measured ones are large, but 1 to 2 μB too high where those are about 2 μB or less. Plain r²SCAN also gives moments, small or large, to many metals that have no magnetic order."], "caution": "Some of these results are doubtful; see the notes after them.", "values": {"magnetic_order": "antiferromagnetic", "kind_of_order_is_decided_in_this_method": true, "net_moment_μB_per_formula_unit": 0.0, "site_moments_μB": {"Co": [0.47, -0.47]}, "list_of_orders": [{"order": "the ground state's order (spins opposed in all of the Co–Co pairs at 2.42 Å and all at 2.81 Å)", "energy_meV_per_magnetic_atom": -3.8}, {"order": "spins opposed in all of the Co–Co pairs at 2.42 Å and none at 2.81 Å (0.3 μB on Co)", "energy_meV_per_magnetic_atom": -3.1}, {"order": "no moments", "energy_meV_per_magnetic_atom": 0}]}, "structure": {"cell": {"a": 4.034, "b": 5.246, "c": 7.515}, "sites": [["Zr", "4i", 0, 0, 0.2968], ["Co", "4g", 0, 0.2678, 0], ["Al", "2b", 0, 0.5, 0.5]], "relaxed_in": "r²SCAN", "starting_structure": "a calculated one from the Open Quantum Materials Database"}, "ground_state": {"method": "r²SCAN", "program": "dft", "energy_above_hull_meV_per_atom": 68}, "notes_on_the_results": {"notes": ["By their coarse meshes of k-points, the list's energies can be several meV off.", "Learned potentials relaxed some other structures of this formula and put them higher, and DFT didn't calculate them, so one may still be lower.", "Spins are opposed in all of the Co–Co pairs at 2.44 Å and in all at 2.81 Å. The spins form alternating (011) layers, 2.0 to 2.3 Å apart. DFT often gives a metal weak moments that the real one lacks, so this one's may not be real.", "This is the lowest state found from 12 collinear starts. The list's distances and energies, per Co, are from rougher runs with fewer k-points, on the structure relaxed from parallel spins. With the two compared states relaxed and with the full k-points, this state lies 4.9 meV per Co below the state without moments."]}}